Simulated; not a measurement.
{"series": "Capture at the (+1/0) level of Sn on a cation's site, in several hosts", "what_changes": "the host", "about": "These values are gathered from the members' own records, and the series may have further members that aren't given here. A pair of members is compared in the methods that have both. The methods disagree on it if two put it in opposite orders, each by more than any stated margin, and it's otherwise too close to tell if one is within that margin. Signs are counted likewise. A percentage is null where the mean size is within the margin. Agreement between methods doesn't show that they're right.", "quantities": [{"quantity": "the level above the valence band, in eV", "methods_and_checks": ["DFT, in supercells of 120 to 224 sites, with the screened hybrid HSE06, r²SCAN with 1/ε∞ of exact exchange (DD-r²SCAN), the middle-range hybrid HISS and plain r²SCAN. Each has its own band edges and its own curves, along the line between the two charges' minima. A small v is a vacancy. HSE06's levels passed their lab check, missing 55 measured ones, mostly in Si, Ge and GaN, by 0.13 eV on average (10% of the gap), while HISS's and r²SCAN's failed it. HSE06's differences within a host missed by 0.14 eV, nearly their own mean size, its only three in oxides were about 0.4 eV too shallow, and no gate oxide or silicon nitride was checked."], "members": [{"member": "Sn_Cd in zinc-blende CdTe", "HSE06": 0.9, "DD-r²SCAN": 1.03, "HISS": 1.06, "r²SCAN": 0.68}, {"member": "Sn_Zn in zinc-blende ZnTe", "HSE06": 1.05, "DD-r²SCAN": 1.15, "HISS": 1.23, "r²SCAN": 0.8}, {"member": "Sn_Zn in zinc-blende ZnSe", "HSE06": 1.49, "DD-r²SCAN": 1.66, "HISS": 1.75, "r²SCAN": 1.12}, {"member": "Sn_Zn in zinc-blende ZnS", "HSE06": 1.83, "DD-r²SCAN": 2.1, "HISS": 2.16}, {"member": "Sn_Ti in anatase TiO₂", "note": "Its own record has further notes. It's outside the gap in r²SCAN.", "DD-r²SCAN": 0.8, "HISS": 1.15, "r²SCAN": -0.03}, {"member": "Sn_Zr in monoclinic ZrO₂", "note": "Its own record has further notes.", "HSE06": 0.28, "HISS": 0.78}, {"member": "Sn_Al in wurtzite AlN", "note": "0 is never the stable charge.", "HSE06": 4.7, "DD-r²SCAN": 5.24, "HISS": 5.37, "r²SCAN": 4.04}, {"member": "Sn_Y in bixbyite Y₂O₃", "note": "It lies on site 1 of Y's 2 kinds (6 O at a mean 2.28 Å in the crystal). 0 is never the stable charge.", "HSE06": 4.47, "DD-r²SCAN": 5.38, "HISS": 5.33, "r²SCAN": 3.72}, {"member": "Sn_Hf in monoclinic HfO₂", "note": "Its own record has further notes.", "DD-r²SCAN": 0.65}, {"member": "Sn_Mg in rock-salt MgO", "note": "+1 is never the stable charge.", "HSE06": 4.32, "DD-r²SCAN": 5.61, "HISS": 5.09, "r²SCAN": 3.59}, {"member": "Sn_Hf in hafnon, HfSiO₄", "HSE06": 0.06, "DD-r²SCAN": 0.76, "HISS": 0.53}, {"member": "Sn_Al in α-Al₂O₃", "note": "0 is never the stable charge.", "HSE06": 5.95, "DD-r²SCAN": 7.19, "HISS": 6.82, "r²SCAN": 5.13}]}, {"quantity": "the mean of the two charges' relaxation energies, in eV", "methods_and_checks": ["DFT, in supercells of 120 to 224 sites, with the screened hybrid HSE06, r²SCAN with 1/ε∞ of exact exchange (DD-r²SCAN), the middle-range hybrid HISS and plain r²SCAN. Each has its own band edges and its own curves, along the line between the two charges' minima. A small v is a vacancy. These missed their lab check: 20 in HSE06, mostly in GaN, were too large by 0.17 eV on average (53% of their mean), as an offset and not a factor, though changes within a host were good to 28%."], "members": [{"member": "Sn_Cd in zinc-blende CdTe", "HISS": 0.32, "r²SCAN": 0.25}, {"member": "Sn_Zn in zinc-blende ZnTe", "HSE06": 0.27, "DD-r²SCAN": 0.27}, {"member": "Sn_Zn in zinc-blende ZnSe", "HSE06": 0.42, "HISS": 0.47, "r²SCAN": 0.37}, {"member": "Sn_Zn in zinc-blende ZnS", "DD-r²SCAN": 0.64}, {"member": "Sn_Ti in anatase TiO₂", "note": "Its own record has further notes. HSE06's, DD-r²SCAN's and r²SCAN's rest on an extended curve.", "HSE06": 1.19, "DD-r²SCAN": 1.22, "HISS": 1.46}, {"member": "Sn_Zr in monoclinic ZrO₂", "note": "Its own record has further notes. HSE06's, DD-r²SCAN's and HISS's rest on an extended curve.", "HSE06": 1.1, "DD-r²SCAN": 1.24, "HISS": 1.37}, {"member": "Sn_Al in wurtzite AlN", "note": "0 is never the stable charge.", "HSE06": 1.01, "DD-r²SCAN": 1.14, "HISS": 1.19, "r²SCAN": 0.99}, {"member": "Sn_Y in bixbyite Y₂O₃", "note": "It lies on site 1 of Y's 2 kinds (6 O at a mean 2.28 Å in the crystal). 0 is never the stable charge. HSE06's, DD-r²SCAN's, HISS's and r²SCAN's rest on an extended curve.", "HSE06": 1.33, "DD-r²SCAN": 1.53, "HISS": 1.42}, {"member": "Sn_Hf in monoclinic HfO₂", "note": "Its own record has further notes. HSE06's, DD-r²SCAN's and HISS's rest on an extended curve.", "HSE06": 1.05, "DD-r²SCAN": 1.25}, {"member": "Sn_Mg in rock-salt MgO", "note": "+1 is never the stable charge.", "DD-r²SCAN": 1.49, "HISS": 1.52, "r²SCAN": 1.31}, {"member": "Sn_Hf in hafnon, HfSiO₄", "note": "HSE06's, DD-r²SCAN's and HISS's rest on an extended curve.", "DD-r²SCAN": 1.59, "HISS": 1.55}, {"member": "Sn_Al in α-Al₂O₃", "note": "0 is never the stable charge.", "HSE06": 1.78, "DD-r²SCAN": 1.97, "HISS": 1.99, "r²SCAN": 1.73}]}, {"quantity": "the classical barrier to capturing an electron, in eV, where the level is in the gap and the curves give one under 2.5", "methods_and_checks": ["DFT, in supercells of 120 to 224 sites, with the screened hybrid HSE06, r²SCAN with 1/ε∞ of exact exchange (DD-r²SCAN), the middle-range hybrid HISS and plain r²SCAN. Each has its own band edges and its own curves, along the line between the two charges' minima. A small v is a vacancy. These missed their lab check: half of 16 in HSE06 were 0.12 to 2.3 eV where the measured activation energy is under 0.09, so a high one doesn't show that the real capture is slow."], "members": [{"member": "Sn_Cd in zinc-blende CdTe", "note": "r²SCAN's rests on an extended curve.", "HSE06": 0.09, "r²SCAN": 0.05}, {"member": "Sn_Zn in zinc-blende ZnTe"}, {"member": "Sn_Zn in zinc-blende ZnSe", "note": "DD-r²SCAN's and HISS's rest on an extended curve."}, {"member": "Sn_Zn in zinc-blende ZnS", "HSE06": 0.88, "HISS": 0.6}, {"member": "Sn_Ti in anatase TiO₂", "note": "Its own record has further notes."}, {"member": "Sn_Zr in monoclinic ZrO₂", "note": "Its own record has further notes. HSE06's is over 2.5."}, {"member": "Sn_Al in wurtzite AlN", "note": "0 is never the stable charge. HSE06's, DD-r²SCAN's and HISS's rest on an extended curve.", "HSE06": 0.0, "DD-r²SCAN": 0.09, "HISS": 0.02, "r²SCAN": 0.0}, {"member": "Sn_Y in bixbyite Y₂O₃", "note": "It lies on site 1 of Y's 2 kinds (6 O at a mean 2.28 Å in the crystal). 0 is never the stable charge. HSE06's, DD-r²SCAN's, HISS's and r²SCAN's rest on an extended curve.", "HSE06": 0.0, "DD-r²SCAN": 0.03, "HISS": 0.0, "r²SCAN": 0.0}, {"member": "Sn_Hf in monoclinic HfO₂", "note": "Its own record has further notes. HSE06's is over 2.5."}, {"member": "Sn_Mg in rock-salt MgO", "note": "+1 is never the stable charge. DD-r²SCAN's and HISS's rest on an extended curve."}, {"member": "Sn_Hf in hafnon, HfSiO₄", "note": "HSE06's is over 2.5."}, {"member": "Sn_Al in α-Al₂O₃", "note": "0 is never the stable charge. HSE06's, DD-r²SCAN's, HISS's and r²SCAN's rest on an extended curve.", "HSE06": 0.03, "HISS": 0.05, "r²SCAN": 0.02}]}, {"quantity": "the classical barrier to capturing a hole, in eV, where the level is in the gap and the curves give one under 2.5", "methods_and_checks": ["DFT, in supercells of 120 to 224 sites, with the screened hybrid HSE06, r²SCAN with 1/ε∞ of exact exchange (DD-r²SCAN), the middle-range hybrid HISS and plain r²SCAN. Each has its own band edges and its own curves, along the line between the two charges' minima. A small v is a vacancy. These missed their lab check: half of 16 in HSE06 were 0.12 to 2.3 eV where the measured activation energy is under 0.09, so a high one doesn't show that the real capture is slow."], "members": [{"member": "Sn_Cd in zinc-blende CdTe", "note": "r²SCAN's rests on an extended curve."}, {"member": "Sn_Zn in zinc-blende ZnTe"}, {"member": "Sn_Zn in zinc-blende ZnSe"}, {"member": "Sn_Zn in zinc-blende ZnS", "HSE06": 0.78, "DD-r²SCAN": 1.2, "HISS": 1.2}, {"member": "Sn_Ti in anatase TiO₂", "note": "Its own record has further notes. HSE06's and DD-r²SCAN's rest on an extended curve.", "HSE06": 0.06, "DD-r²SCAN": 0.02, "HISS": 0.02}, {"member": "Sn_Zr in monoclinic ZrO₂", "note": "Its own record has further notes. HSE06's, DD-r²SCAN's and HISS's rest on an extended curve.", "DD-r²SCAN": 0.05, "HISS": 0.06}, {"member": "Sn_Al in wurtzite AlN", "note": "0 is never the stable charge. HSE06's is over 2.5."}, {"member": "Sn_Y in bixbyite Y₂O₃", "note": "It lies on site 1 of Y's 2 kinds (6 O at a mean 2.28 Å in the crystal). 0 is never the stable charge."}, {"member": "Sn_Hf in monoclinic HfO₂", "note": "Its own record has further notes. HSE06's and DD-r²SCAN's rest on an extended curve.", "DD-r²SCAN": 0.06, "HISS": 0.09}, {"member": "Sn_Mg in rock-salt MgO", "note": "+1 is never the stable charge."}, {"member": "Sn_Hf in hafnon, HfSiO₄", "note": "HSE06's and DD-r²SCAN's rest on an extended curve."}, {"member": "Sn_Al in α-Al₂O₃", "note": "0 is never the stable charge. HSE06's is over 2.5."}]}]}